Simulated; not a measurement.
{"formula": "NaLiY2S4", "space_group": "Imma", "property": "refractive index and optical absorption", "method": {"name": "r²SCAN by independent particles, moved to HSE06's gap, without excitons, local fields, phonons or spin–orbit coupling", "program": "dft", "known_error": "In our tests on 54 crystals with direct gaps over 1.2 eV, it missed the refractive index measured below the gap by 3% on average, while Abbe numbers were about a quarter too high, and absorption near the edge was often only half the measured."}, "notes": ["The onsets share the error of HSE06's gap. In our tests on 150 semiconductors to which it gave 1 to 4 eV, HSE06 missed the measured gap by 0.3 eV on average, and was up to about 1 eV too narrow in ionic ones.", "The remaining notes are on the crystal's structure and ground state.", "The gap in r²SCAN is typically 20 to 30% too narrow, by our tests."], "values": {"refractive_index_at_long_wavelengths": 2.25, "electronic_permittivity": 5.05, "refractive_index_at_589_nm": 2.35, "refractive_index_at_589_nm_by_polarisation": {"along a": 2.36, "along b": 2.35, "along c": 2.35}, "birefringence_at_long_wavelengths": 0.002, "birefringence_at_589_nm": 0.002, "abbe_number": 15, "onset_of_direct_absorption_at_1_per_μm_eV": 3.81, "onset_above_band_gap_eV": 0.81, "onset_of_direct_absorption_at_10_per_μm_eV": 3.97, "direct_absorption_at_589_nm_per_μm": 0, "efficiency_of_an_ideal_solar_cell_0.5_μm_thick_by_direct_absorption_percent": 1.2}, "structure": {"cell": {"a": 7.849, "b": 7.913, "c": 11.154}, "sites": [["Na", "4c", 0.25, 0.25, 0.25], ["Li", "4a", 0, 0, 0], ["Y", "4b", 0, 0, 0.5], ["Y", "4d", 0.25, 0.25, 0.75], ["S", "8h", 0, 0.0106, 0.7466], ["S", "8i", 0.2447, 0.25, 0.505]], "relaxed_in": "r²SCAN", "starting_structure": "a calculated one from the Alexandria database"}, "ground_state": {"method": "r²SCAN", "program": "dft", "energy_above_hull_meV_per_atom": 10, "magnetic_order": "none"}, "notes_on_the_results": {"notes": ["Every transition is moved up by 0.55 eV, which makes the least direct gap 3.00 eV, as in HSE06. That is also its band gap.", "The transition across r²SCAN's least direct gap, at Γ, is weak: its Kane energy 2|p|²/m is 0.12 eV, as a mean over polarisations (0.15 along a, 0.10 along b and 0.12 along c). Several states lie at each end, and the Kane energy is summed over those at one end. The first transition at that point whose mean Kane energy is 1 eV or more lies 0.87 eV higher.", "Direct absorption that is under 1 per μm, but can still matter in a thick piece, begins at the least direct gap of 3.00 eV.", "The polarisations' onsets lie close together: their spread, from where one reaches 1 per μm to where all do, is 0.03 eV.", "Up to 10 eV, the mean ε₂, smoothed by 0.1 eV, has peaks of 6.8 at 4.7 eV and 9.8 at 7.2 eV.", "Sunlight (AM1.5G) offers 1.9 mA/cm² above the band gap of 3.00 eV, of which a film 500 nm thick on a mirror, with no reflection at its front, absorbs 0.5. With only the radiative loss of a perfect absorber with that gap, a film's efficiency would be 1.2%."]}, "run_times": {"this_property": ["HSE06 single point with band energies (16 atoms, 3×3×3 k-mesh, bands at 4 k-points): 10 s on 16 vCPUs (AMD EPYC).", "r²SCAN single point with independent-particle optics (16 atoms, 48 k-points, 144 bands, k·p interpolation between the k-points): 1.9 min on 4 vCPUs (Intel Xeon).", "r²SCAN single point with independent-particle optics (16 atoms, 48 k-points, 1 k-point for the optics, 47 empty bands): 33 s on 4 vCPUs (Intel Xeon).", "Together these used 12 vCPU-minutes."]}}